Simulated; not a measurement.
{"formula": "Cr3O8", "space_group": "C2/m", "property": "lattice thermal conductivity", "of": {"temperature_K": 300}, "method": {"name": "harmonic phonons by finite displacements in r²SCAN+U+rVV10", "program": "Our DFT code for the forces and phonopy 4.13 for the interpolation, with our own scripts for the force constants and sums", "known_error": "In our tests of r²SCAN, 11 of 136 crystals with a measured structure had an imaginary mode, and in 7 crystals whose lowest mode was at 20i to 73i cm⁻¹, VASP's lay within 9 cm⁻¹ of it."}, "notes": ["Its magnetic state has less symmetry than its space group, as has any distortion that comes with it, which can split modes, and where it makes two kinds of one named point, the softer is listed.", "Wavevectors q are in the reciprocal axes of the conventional cell.", "The remaining notes are on the crystal's structure and ground state.", "r²SCAN+U+rVV10 can choose the wrong magnetic order, or give one to a crystal that really has none."], "caution": "The crystal's structure or ground state is in some doubt; see the notes after the results.", "structure": {"cell": {"a": 8.709, "b": 5.363, "c": 5.848, "beta": 89.1}, "sites": [["Cr", "2a", 0, 0, 0], ["Cr", "4i", 0.3539, 0, 0.259], ["O", "4i", 0.2157, 0, 0.0717], ["O", "4i", 0.2902, 0, 0.5103], ["O", "8j", 0.035, 0.2451, 0.7798]], "relaxed_in": "r²SCAN+U+rVV10 (U = 1 eV on Cr)", "starting_structure": "a calculated one from the Materials Project"}, "values": {"conductivity_W_per_m_K": null}, "ground_state": {"method": "r²SCAN+U+rVV10", "program": "our DFT code", "energy_above_hull_meV_per_atom": 99, "magnetic_order": "antiferromagnetic"}, "notes_on_the_results": {"notes": ["No conductivity was calculated, since the Boltzmann equation needs every phonon to be real.", "There are imaginary modes at 1 of the 9 wavevectors that were calculated. The lowest calculated mode is 24i cm⁻¹ at q = (0, 1/2, 0). It has 60% of its kinetic energy on Cr and 40% on O. Cr moves furthest. So the crystal would probably distort at 0 K, unless zero-point motion prevents it. Heat can make such a structure stable, which harmonic phonons can't show. The interpolation between the waves goes down to 49i cm⁻¹, which may be its own error.", "The remaining notes are on the crystal's structure and ground state.", "The crystal's relaxation moved far from the starting structure.", "Another structure of this formula, one from Alexandria in space group Pnnm, lies 7 meV per atom below the crystal.", "In its magnetic order, a distortion shifts atoms by up to 0.01 Å, which is averaged out in the structure that is given.", "In our tests on oxides of tetravalent or pentavalent Cr, so narrow a gap in r²SCAN with a U was typically a quarter of HSE06's. So it may be several times too narrow, though the only one that we could set against measurement was too wide."]}, "run_times": {"this_property": ["Our DFT code, r²SCAN+U+rVV10 single point, 181 runs (spin-polarised): from 24 s (22 atoms, 192 k-points) to 8.3 min (88 atoms, 48 k-points) on 16 vCPUs, summing to 4.6 h.", "Our DFT code, PBEsol+U single point, 3 runs (22 atoms, spin-polarised): from 14 s (36 k-points) to 94 s (128 k-points) on 4 vCPUs (Intel Xeon), summing to 2.2 min.", "Our DFT code, PBEsol+U single point, 2 runs (22 atoms, 16 k-points, spin-polarised, light settings): 3 to 4 s each on one H100 GPU.", "Our DFT code, PBEsol+U search for the lowest filling of the orbitals (22 atoms, 12 k-points, spin-polarised, light settings): 64 s on 4 vCPUs (Intel Xeon 6975P-C).", "Our DFT code, PBEsol+U search for the lowest filling of the orbitals (22 atoms, 12 k-points, spin-polarised, light settings): 3 s on 16 vCPUs (AMD EPYC).", "Our DFT code, PBEsol+U relaxation, 3 runs (22 atoms, spin-polarised): from 12 s (72 k-points, 2 steps) to 38 s (72 k-points, 16 steps) on 16 vCPUs (AMD EPYC), summing to 68 s.", "Our DFT code, PBEsol+U single point with band energies (22 atoms, 120 k-points, bands at 215 k-points, spin-polarised): 4 s on one H100 GPU.", "Our DFT code, PBEsol+U single point with band energies (22 atoms, 120 k-points, bands at 53 k-points, spin-polarised): 21 s on 16 vCPUs (Intel Xeon).", "Our DFT code, PBEsol+U DFPT permittivity and Born charges with their ground state (22 atoms, 120 k-points, 240-point k-mesh for the field's response in a reduced basis, spin-polarised): 6.0 min on 32 vCPUs (Intel Xeon).", "phonopy, phonon spectrum and thermal properties from given force constants (11 atoms): 5 s on 4 vCPUs (AMD EPYC).", "phonopy, phonon density of states from given force constants (11 atoms): 3 s on 4 vCPUs (AMD EPYC).", "Together these used 78 vCPU-hours and 10 s of an H100."]}}